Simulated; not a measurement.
{"material": "amorphous Si₃₁Ge₂₀Te₄₉", "nominal_atomic_percent": {"Ge": 20.0, "Si": 31.0, "Te": 49.0}, "how_its_cells_were_made": "A learned potential (a NEP) cooled 6 melts of about 100 atoms (starting temperature 1200 K) at 0.7 K/ps, under 0.3 GPa, and another, PET-MAD, annealed them. VASP, in r²SCAN+rVV10 without spin, then relaxed each glass's atoms and volume at 0 K. The melts were cooled under a load, which was chosen to bring six trial glasses near their measured densities. So fast a quench leaves more disorder than a real glass has, and the composition may really crystallise or unmix.", "cell": "Number 1 of 6. One cell's values scatter about the glass's.", "atoms_in_the_cell": {"Ge": 20, "Si": 31, "Te": 49}, "structure": {"method": "A learned potential's quench, last relaxed in r²SCAN+rVV10 by our DFT code.", "cubic_cell_side_angstrom": 14.561, "positions_angstrom": {"Ge": [[1.18, 5.38, 7.67], [11.13, 7.28, 11.13], [7.43, 11.07, 8.21], [7.43, 13.1, 6.53], [5.89, 14.23, 2.03], [2.4, 6.68, 0.75], [1.62, 8.39, 2.38], [7.24, 6.86, 3.58], [14.02, 4.66, 10.69], [12.67, 8.81, 0.09], [9.34, 7.11, 0.11], [10.84, 4.64, 2.21], [12.4, 12.23, 7.37], [5.07, 4.32, 6.02], [14.47, 13.16, 4.08], [6.12, 5.75, 1.6], [13.02, 1.53, 3.19], [2.62, 4.64, 2.17], [13.36, 0.94, 13.77], [2.67, 8.44, 6.37]], "Si": [[1.26, 12.02, 5.78], [10.6, 12.84, 4.05], [7.94, 5.16, 0.17], [4.95, 10.89, 13.58], [7.54, 8.12, 5.74], [4.67, 6.79, 14.54], [8.87, 11.31, 3.54], [6.96, 11.94, 12.94], [4.63, 0.41, 11.96], [11.33, 4.54, 8.56], [11.48, 6.99, 13.63], [7.13, 4.92, 12.53], [12.56, 12.69, 11.07], [7.34, 5.46, 8.87], [2.12, 5.22, 4.46], [0.87, 7.93, 11.85], [1.12, 12.57, 8.97], [8.41, 6.26, 6.92], [5.74, 8.89, 14.55], [7.98, 3.23, 9.28], [6.23, 13.38, 11.27], [8.06, 9.12, 14.28], [3.6, 10.74, 11.6], [2.45, 14.18, 12.2], [14.32, 11.77, 12.4], [6.53, 1.46, 8.77], [2.94, 1.14, 1.03], [9.0, 10.77, 1.18], [2.31, 13.79, 14.47], [14.47, 9.56, 13.23], [1.77, 12.19, 11.22]], "Te": [[13.82, 7.34, 9.97], [4.09, 12.27, 1.07], [11.27, 4.57, 11.11], [0.91, 1.58, 12.03], [8.07, 14.23, 9.81], [8.51, 10.21, 12.02], [2.72, 10.43, 4.5], [1.1, 5.77, 13.12], [2.62, 13.64, 7.28], [11.37, 11.06, 0.28], [4.22, 6.68, 4.77], [10.88, 6.74, 7.39], [2.21, 3.33, 6.1], [5.74, 9.3, 7.03], [3.5, 0.45, 3.37], [13.7, 14.13, 9.27], [13.66, 3.65, 8.06], [9.96, 2.57, 7.85], [6.59, 12.26, 4.14], [5.16, 1.58, 14.2], [5.03, 3.61, 2.61], [3.12, 8.45, 10.73], [7.88, 6.81, 10.96], [4.32, 1.88, 9.95], [0.26, 10.53, 7.67], [5.01, 11.83, 9.67], [1.11, 2.83, 1.09], [5.76, 9.34, 2.44], [13.43, 0.52, 5.63], [14.41, 13.08, 0.13], [1.87, 9.94, 0.18], [11.93, 3.76, 4.33], [6.14, 0.86, 6.38], [9.92, 7.16, 2.69], [8.06, 2.71, 11.79], [13.57, 8.07, 2.4], [10.86, 0.0, 2.3], [8.2, 13.07, 0.29], [7.9, 4.57, 5.13], [4.63, 5.11, 12.63], [9.49, 9.73, 5.51], [10.01, 13.84, 6.33], [12.48, 4.89, 0.17], [11.34, 10.99, 9.72], [4.9, 5.47, 8.53], [12.55, 11.25, 4.4], [11.32, 14.46, 12.33], [8.93, 3.1, 1.22], [0.39, 6.83, 5.43]]}}, "density": {"method": "The volume that VASP's r²SCAN+rVV10 gave after the learned potential's quench.", "known_error": "It was about 4% under the measured density in 32 chalcogenide glasses and films.", "g_per_cm3": 4.61}, "thermal_conductivity": {"method": "Calculated by the harmonic theory of Allen and Feldman, in r²SCAN+rVV10 without spin, by our plane-wave PAW DFT code. That relaxed the cell's atoms again at its volume, to 0.003 eV/Å, and found its force constants by perturbation theory, at 300 eV and Γ. They were interpolated to 4×4×4 wavevectors, with the long-ranged forces of the Born charges. A mode's diffusivity sums its couplings to the others by the heat flux, and we gave that sum's delta function a Gaussian's standard deviation of 0.4 meV, which is four spacings of the lower half of the modes. The modes have Bose–Einstein statistics, and the structure is frozen at every temperature. Anharmonicity, the long free paths of sound waves, any electrons' heat and a film's interfaces are left out.", "known_error": "It usually reads low, and it failed its check on changes. For about 35 chalcogenide glasses and films at room temperature, it gave a median of about 0.75 of the measured value, and 0.6 to 1.15 for eight in ten. Most bulk selenides read about 0.7, as did Ge₂Sb₂Te₅, the best-measured film, while one laboratory's films and two Te-rich glasses mostly read high. It followed the changes among bulk Ge–Ga–Se glasses, but among like tellurides it did worse than assuming none. Other temperatures are unchecked, and many such glasses soften or crystallise below 600 K.", "at_300_k_w_per_m_k": 0.142, "along_x_y_and_z_at_300_k_w_per_m_k": [0.151, 0.131, 0.146], "by_temperature_w_per_m_k": {"100 K": 0.129, "150 K": 0.136, "200 K": 0.14, "250 K": 0.141, "300 K": 0.142, "400 K": 0.143, "500 K": 0.144, "600 K": 0.144}}, "dielectric_response": {"method": "Perturbation theory in r²SCAN+rVV10 by our DFT code, on one shifted k-point, with the ions' part from the harmonic modes at Γ. One soft mode can dominate that part in a cell.", "known_error": "These weren't checked against measurements, and defect levels in a quenched cell's gap can inflate them. In 99 chalcogenide cells the electronic constant was a median 6% above that of a method in VASP, and the static one 9%. In this cell, the program warned that the k-points may be too few for this response.", "electronic_dielectric_constant": 12.0, "static_dielectric_constant": 18.7, "mean_born_charges_e": {"Ge": 1.8, "Si": 1.13, "Te": -1.45}}, "run_times": ["r²SCAN+rVV10 relaxation, perturbation theory with a field and Allen–Feldman sums in our DFT code (100 atoms): 1,020 s on 16 vCPUs (AMD EPYC)."]}